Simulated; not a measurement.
{"formula": "Zn2In2S5", "space_group": "P6_3mc", "property": "second-order optical susceptibility", "method": {"name": "r²SCAN perturbation theory to third order, for the electrons at low frequency with the ions held, on the structure from r²SCAN+rVV10", "program": "The DFT code, with our own scripts for the figures over directions", "known_error": "The error of these figures isn't known, since our tests against measurement counted no such run."}, "notes": ["The response has local fields but no excitons, and keeps r²SCAN's own gap, which is about 0.4 eV on its k-mesh, though a mesh can miss the band edges."], "caution": "Some of these results are doubtful; see the notes after them.", "values": {"powder_d_pm_per_V": null, "largest_d_with_pump_and_harmonic_polarised_alike_pm_per_V": null}, "structure": {"cell": {"a": 3.864, "c": 30.315}, "sites": [["Zn", "2b", "1/3", "2/3", 0], ["Zn", "2b", "1/3", "2/3", 0.2538], ["In", "2a", 0, 0, 0.3763], ["In", "2b", "1/3", "2/3", 0.6433], ["S", "2b", "1/3", "2/3", 0.1096], ["S", "2b", "1/3", "2/3", 0.3273], ["S", "2b", "1/3", "2/3", 0.5207], ["S", "2b", "1/3", "2/3", 0.7255], ["S", "2b", "1/3", "2/3", 0.919]], "relaxed_in": "r²SCAN+rVV10", "starting_structure": "a calculated one from the Materials Project"}, "ground_state": {"method": "r²SCAN+rVV10", "program": "dft", "energy_above_hull_meV_per_atom": 85, "magnetic_order": "none"}, "notes_on_the_results": {"notes": ["This run failed a check, so its figures are only in these notes, as calculated, and aren't given as values. In r²SCAN+rVV10 the least direct gap is only 0.38 eV, under our limit of 0.7 eV, below which a response of third order depends strongly on the gap, and may not be converged.", "d = χ⁽²⁾/2 in pm/V, with x along a and z along c: d₃₁ = −116, d₃₃ = +5.23, and symmetry gives the rest.", "Kurtz and Perry's root mean square over orientations, as for a powder, is 113 pm/V. With the pump and its harmonic polarised alike, d reaches 133 pm/V, at θ = 55° from z, at any φ.", "The electrons' refractive index at low frequency is 2.638 for light polarised across c and 2.814 along it. Miller's ratio, the powder's d over the cube of the mean susceptibility of 6.28, is 0.458 pm/V. The run bounds its own numerical error at 0.54 pm/V in an entry of d.", "The remaining notes are on the crystal's structure and ground state.", "In r²SCAN+rVV10, a gap as narrow as this crystal's is often half the real one, or less."]}, "run_times": {"this_property": ["r²SCAN DFPT Raman tensors and χ⁽²⁾ with their ground state (18 atoms, 36 k-points, 648-point k-mesh for the density and further k-points of its own for the field's response): 15 min on 16 vCPUs (AMD EPYC)."]}}